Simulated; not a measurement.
{"material": "amorphous In₆₉Zn₃₁ oxide", "nominal_atomic_percent": {"In": 29.42, "O": 57.36, "Zn": 13.22}, "how_its_cells_were_made": "The learned potential PET-MAD-S 1.6 cooled 6 melts of about 102 atoms (starting temperature 2900 to 3300 K) at 68 to 210 K/ps, with its pressure corrected to DFT's, to 45% of their starting temperature, and then to 300 K in a few ps. VASP, in r²SCAN+rVV10 without spin, then relaxed each glass's atoms and volume at 0 K. Springs kept the hot anions from pairing. So fast a quench leaves more disorder than a real glass has, and the composition may really crystallise or unmix.", "cell": "Number 6 of 6. One cell's values scatter about the glass's.", "atoms_in_the_cell": {"In": 30, "O": 59, "Zn": 14}, "structure": {"method": "A learned potential's quench, last relaxed in r²SCAN+rVV10 by our DFT code.", "cubic_cell_side_angstrom": 10.948, "positions_angstrom": {"In": [[10.06, 3.06, 9.91], [5.37, 2.37, 4.56], [0.29, 9.67, 4.81], [2.53, 8.21, 2.71], [2.41, 2.63, 5.7], [2.23, 4.59, 3.39], [4.06, 2.39, 8.9], [7.11, 2.52, 7.72], [7.9, 4.35, 4.44], [10.23, 6.26, 1.32], [2.44, 2.61, 0.78], [5.25, 8.29, 0.67], [6.17, 10.13, 5.06], [1.79, 4.92, 8.29], [0.85, 8.24, 8.06], [3.9, 5.4, 10.94], [4.07, 7.82, 8.58], [6.3, 10.32, 9.02], [8.63, 8.25, 10.11], [6.39, 7.19, 6.56], [7.82, 7.85, 3.6], [3.86, 10.57, 6.98], [10.28, 2.93, 5.95], [8.29, 0.47, 0.36], [5.55, 2.7, 1.39], [9.6, 5.6, 7.93], [10.2, 3.43, 2.25], [6.85, 5.27, 9.51], [5.14, 5.59, 3.41], [0.09, 6.24, 4.99]], "O": [[1.49, 7.92, 4.65], [6.92, 1.04, 4.94], [9.4, 4.95, 5.84], [5.95, 4.48, 0.37], [10.67, 1.11, 9.12], [1.26, 2.64, 2.57], [1.77, 10.25, 3.39], [0.68, 6.36, 7.04], [4.44, 6.48, 6.77], [6.79, 6.23, 4.66], [4.21, 9.54, 2.06], [5.5, 9.07, 7.48], [0.38, 5.49, 3.01], [4.23, 9.45, 5.02], [9.69, 9.9, 0.16], [1.06, 4.13, 5.2], [8.72, 4.99, 2.52], [4.26, 1.72, 10.9], [6.14, 6.98, 2.14], [6.46, 3.64, 5.96], [10.84, 4.46, 0.41], [9.25, 2.65, 4.01], [8.41, 3.95, 8.91], [2.44, 6.62, 9.33], [9.76, 7.98, 4.95], [7.06, 1.23, 1.79], [3.34, 7.2, 0.94], [3.37, 6.5, 3.78], [8.34, 9.52, 8.35], [0.78, 1.36, 5.91], [4.56, 1.38, 2.83], [5.42, 0.99, 7.84], [7.68, 6.55, 7.98], [1.47, 9.38, 9.75], [1.69, 0.65, 0.62], [3.78, 1.11, 5.44], [5.58, 3.86, 8.5], [9.73, 1.96, 0.75], [10.25, 7.29, 9.15], [2.72, 8.76, 7.21], [10.09, 10.77, 3.24], [4.42, 9.49, 9.94], [10.86, 9.81, 6.9], [6.23, 3.8, 3.13], [7.12, 9.81, 3.19], [7.45, 8.68, 5.62], [3.88, 3.94, 4.7], [6.97, 9.44, 10.89], [3.57, 4.2, 1.77], [5.29, 6.73, 9.93], [9.01, 7.81, 1.95], [0.73, 7.99, 1.49], [8.86, 1.75, 6.91], [0.01, 3.88, 8.15], [8.29, 6.28, 10.79], [3.14, 3.61, 7.37], [7.59, 1.07, 9.44], [2.72, 3.87, 10.03], [2.72, 0.71, 8.44]], "Zn": [[3.24, 7.68, 5.55], [10.22, 9.28, 1.95], [0.91, 0.61, 7.67], [9.12, 0.35, 8.19], [3.52, 10.9, 3.72], [3.02, 10.73, 10.34], [4.8, 4.54, 6.68], [0.31, 10.79, 10.45], [7.3, 5.6, 1.38], [9.06, 8.81, 6.68], [5.73, 10.75, 2.18], [0.8, 0.72, 2.45], [1.78, 7.81, 10.82], [8.35, 0.85, 3.58]]}}, "density": {"method": "The volume that VASP's r²SCAN+rVV10 gave after the learned potential's quench.", "known_error": "It was 4% from the measured density (root mean square) in 45 oxide glasses and dense films.", "g_per_cm3": 6.71}, "thermal_conductivity": {"method": "Calculated by the harmonic theory of Allen and Feldman, in r²SCAN+rVV10 without spin, by our plane-wave PAW DFT code. That relaxed the cell's atoms again at its volume, to 0.003 eV/Å, and found its force constants by perturbation theory, at 500 eV and Γ. They were interpolated to 4×4×4 wavevectors, with the long-ranged forces of the Born charges. A mode's diffusivity sums its couplings to the others by the heat flux, and we gave that sum's delta function a Gaussian's standard deviation of 0.95 meV, which is four spacings of the lower half of the modes. The modes have Bose–Einstein statistics, and the structure is frozen at every temperature. Anharmonicity, the long free paths of sound waves, any electrons' heat and a film's interfaces are left out.", "known_error": "It usually reads low, and it failed its check on films. For about 55 bulk oxide glasses at room temperature, it gave a median 0.8 of the measured value, and 0.65 to 1.1 for eight in ten. About a quarter of those were measured as diffusivities, which we multiplied by our own heat capacities. For 19 oxide and nitride films the median was 0.8 too, but that range was 0.5 to 1.6, and it predicted the changes between one laboratory's films no better than assuming none. In–Zn and In–Ga–Zn oxides read 0.45 to 0.75, and no oxide of Hf or Zr could be checked. Other temperatures are nearly unchecked, and the cold values can be much lower still, as Si₃N₄'s was at 100 K.", "at_300_k_w_per_m_k": 0.87, "along_x_y_and_z_at_300_k_w_per_m_k": [0.884, 0.877, 0.848], "by_temperature_w_per_m_k": {"100 K": 0.483, "150 K": 0.639, "200 K": 0.747, "250 K": 0.82, "300 K": 0.87, "400 K": 0.928, "500 K": 0.959, "600 K": 0.977}}, "dielectric_response": {"method": "Perturbation theory in r²SCAN+rVV10 by our DFT code, on a shifted 2×2×2 mesh, with the ions' part from the harmonic modes at Γ. One soft mode can dominate that part in a cell.", "known_error": "These weren't themselves checked against measurements. In 356 oxide cells both constants were a median 2% above those of a method in VASP, whose static constant erred by about 25% against measured oxides. That one was 1.6 to 1.8 times too high for five of nine films with much La or Zr, and only 0.4 to 0.6 of the four highest measured constants, those of Nb₂O₅, SrTa₂O₆, LaLuO₃ and a bismuth borate.", "electronic_dielectric_constant": 4.61, "static_dielectric_constant": 15.2, "mean_born_charges_e": {"In": 3.25, "O": -2.16, "Zn": 2.15}}, "notes_on_the_results": {"remarks": ["3 of the 6 melts showed Bragg peaks at first, and ended amorphous only when cooled again, faster."]}, "run_times": ["r²SCAN+rVV10 relaxation, perturbation theory with a field and Allen–Feldman sums in our DFT code (103 atoms): 755 s on 16 vCPUs (AMD EPYC)."]}